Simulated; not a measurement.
{"formula": "Re2O3Cl7", "space_group": "P2_1/c", "property": "electric field gradients and quadrupole couplings", "method": {"name": "r²SCAN+rVV10", "program": "dft", "known_error": "In our tests on 74 crystals, none a known magnet or with a U, 83 quadrupole couplings lay typically 10% from the measured ones, but small ones can be far off, and in four salts with nearly degenerate d orbitals Fe's Mössbauer splittings were mostly 1.6 to 3 times too large."}, "notes": ["The gradients are for atoms at rest. Vzz is the tensor's principal value of largest size. A coupling is the size of eQVzz/h, for the isotope's tabulated quadrupole moment Q (Stone, IAEA, INDC(NDS)-0833, 2021). A site's number counts its element's sites in the structure's order. The gradients are calculated with harder PAW data than usual, which can change the gradients at elements other than Re by about a tenth.", "Spin–orbit coupling is left out, which can move the gradients at and beside Re. In our tests it moved some heavy elements' by next to nothing, and Bi's in Bi₂Se₃ by over half.", "The gradients are those of the magnetic state, whose order, uneven filling of the orbitals or slight distortion can give a site a gradient or an asymmetry that the structure's symmetry forbids. Where it makes a site's atoms differ, the largest is given. An NQR line leaves out the hyperfine field of that order, which would split it.", "The remaining notes are on the crystal's structure and ground state.", "r²SCAN+rVV10 can choose the wrong magnetic order, or give one to a crystal that really has none."], "caution": "The crystal's structure or ground state is in some doubt; see the notes after the results.", "structure": {"cell": {"a": 6.176, "b": 10.707, "c": 16.671, "beta": 105.79}, "sites": [["Re", "4e", 0.0229, 0.0877, 0.1934], ["Re", "4e", 0.1713, 0.1624, 0.5354], ["O", "4e", 0.0291, 0.0231, 0.7451], ["O", "4e", 0.0992, 0.2383, 0.1047], ["O", "4e", 0.3903, 0.23, 0.5115], ["Cl", "4e", 0.1016, 0.7318, 0.0747], ["Cl", "4e", 0.177, 0.5211, 0.945], ["Cl", "4e", 0.2025, 0.5258, 0.4336], ["Cl", "4e", 0.2486, 0.7297, 0.3], ["Cl", "4e", 0.2755, 0.2117, 0.2866], ["Cl", "4e", 0.3237, 0.5011, 0.6586], ["Cl", "4e", 0.3658, 0.0335, 0.6369]], "relaxed_in": "r²SCAN+rVV10", "starting_structure": "a calculated one from the Materials Project"}, "values": {"sites": {"Re1": {"Vzz_1e21_V_per_m2": 36.5, "asymmetry": 0.06, "Vzz_axis": "towards a neighbouring O", "isotope": "187Re", "quadrupole_coupling_size_MHz": 1712, "highest_NQR_line_MHz": 513}, "Re2": {"Vzz_1e21_V_per_m2": 18.7, "asymmetry": 0.77, "Vzz_axis": "at 22° to its shortest bond (to O)", "isotope": "187Re", "quadrupole_coupling_size_MHz": 878, "highest_NQR_line_MHz": 241}, "O1": {"Vzz_1e21_V_per_m2": -4.22, "asymmetry": 0.03, "isotope": "17O", "quadrupole_coupling_size_MHz": 2.61, "highest_NQR_line_MHz": 0.783}, "O2": {"Vzz_1e21_V_per_m2": -4.92, "asymmetry": 0.5, "isotope": "17O", "quadrupole_coupling_size_MHz": 3.04, "highest_NQR_line_MHz": 0.875}, "O3": {"Vzz_1e21_V_per_m2": 4.12, "asymmetry": 0.47, "isotope": "17O", "quadrupole_coupling_size_MHz": 2.55, "highest_NQR_line_MHz": 0.735}, "Cl1": {"Vzz_1e21_V_per_m2": 19.1, "asymmetry": 0.12, "isotope": "35Cl", "quadrupole_coupling_size_MHz": 37.6, "highest_NQR_line_MHz": 18.9}, "Cl2": {"Vzz_1e21_V_per_m2": -14.9, "asymmetry": 0.7, "isotope": "35Cl", "quadrupole_coupling_size_MHz": 29.5, "highest_NQR_line_MHz": 15.9}, "Cl3": {"Vzz_1e21_V_per_m2": 18.4, "asymmetry": 0.38, "isotope": "35Cl", "quadrupole_coupling_size_MHz": 36.4, "highest_NQR_line_MHz": 18.6}, "Cl4": {"Vzz_1e21_V_per_m2": 18.3, "asymmetry": 0.29, "isotope": "35Cl", "quadrupole_coupling_size_MHz": 36.1, "highest_NQR_line_MHz": 18.3}, "Cl5": {"Vzz_1e21_V_per_m2": 18.5, "asymmetry": 0.39, "isotope": "35Cl", "quadrupole_coupling_size_MHz": 36.5, "highest_NQR_line_MHz": 18.7}, "Cl6": {"Vzz_1e21_V_per_m2": 17.8, "asymmetry": 0.23, "isotope": "35Cl", "quadrupole_coupling_size_MHz": 35.2, "highest_NQR_line_MHz": 17.7}, "Cl7": {"Vzz_1e21_V_per_m2": 19.5, "asymmetry": 0.13, "isotope": "35Cl", "quadrupole_coupling_size_MHz": 38.4, "highest_NQR_line_MHz": 19.3}}}, "ground_state": {"method": "r²SCAN+rVV10", "program": "dft", "energy_above_hull_meV_per_atom": 0, "magnetic_order": "antiferromagnetic"}, "notes_on_the_results": {"notes": ["By Löwdin's projections, Re1's d orbitals hold 4.98 electrons, and dxy + dx²−y² − (dxz + dyz)/2 − dz² is +0.52, with z along the axis of Vzz; Re2's d orbitals hold 4.81 electrons, and dxy + dx²−y² − (dxz + dyz)/2 − dz² is +0.02, with z along the axis of Vzz. These counts move charge from anions to cations, so they compare only between sites with like neighbours, and to about 0.03 electron. A positive imbalance makes Vzz more positive, but uneven p orbitals, which aren't counted, often outweigh it.", "The remaining notes are on the crystal's structure and ground state.", "Where a spin is spread over several atoms, as here, the gap in r²SCAN+rVV10 was typically about half of HSE06's in our tests."]}, "run_times": {"this_property": ["r²SCAN+rVV10 single point with electric field gradients (48 atoms, 40 k-points, spin-polarised, 800 eV cutoff): 16 min on 16 vCPUs (Intel Xeon).", "r²SCAN+rVV10 single point (48 atoms, 40 k-points, spin-polarised): 5.4 min on 16 vCPUs (Intel Xeon).", "Together these used 5.6 vCPU-hours."]}}